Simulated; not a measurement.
{"material": "amorphous Y₇₀La₃₀ oxynitride with 36% N", "family": "amorphous high-κ oxides", "design": {"base": "Y", "second": "La", "second_percent": 30, "third": null, "third_percent": 0, "fourth": null, "fourth_percent": 0, "nitrogen": 36}, "nominal_atomic_percent": {"La": 13.21, "N": 20.15, "O": 35.82, "Y": 30.82}, "method": "One cell of this glass, which learned potentials quenched from the melt and DFT then relaxed. One cell's values scatter about the glass's. Springs kept the hot anions from pairing. So fast a quench leaves more disorder than a real glass has, and the composition may really crystallise or unmix. VASP then calculated the cells in r²SCAN+rVV10 at one k-point, without spin. A cell counts as relaxed if no force is over 0.15 eV/Å. A learned potential proposes how the ions follow a strain or a field, and directions in which it slides are pinned. That can leave one cell's modulus a fifth too high. The moduli are Voigt's averages, an upper bound. Neighbours are counted within 1.32 times the cation's usual distance to its three nearest anions, and their means are over the cations. The mean bond length averages each kind of bond's median. The formation energy is from the elements' crystals and molecules, whose runs had their own cutoff and k-meshes, with no correction. The electrons' responses are plain r²SCAN's. The spectrum is of independent electrons on a finer mesh, with the empty bands raised by HSE06's shift. Tauc's line is fitted where α is 30,000 to 200,000 per cm, and no gap is given where it ends well below the cells' lowest transitions. The index is at 633 nm, from ε∞ in a finite field, with that spectrum's dispersion.", "check_against_measurements": {"summary": "Against measurements on dense films and bulk glasses of oxides and oxynitrides, this method's mean error, and its root-mean-square error in a change, were: density 1% low and 5% (45 cases); Young's modulus 18% low and 21% (29 cases); index 1% high and 3% (34 cases); dielectric constant κ 3% low and 37% (76 cases); Tauc gap 13% low and 23% (31 cases, and 1 with no value). Over amorphous materials of all sorts, they were 1% high and 2% for 50 bond lengths, and 1% high and 13% for 53 coordination numbers. No formation energy or thermal conductivity was compared.", "properties": {"density": {"bar": "met", "least_change_taken_as_resolved": "12%"}, "Young's modulus": {"bar": "missed, with an error in a change of 21% (23% among films), against a bar of 11% and 64% for predicting no change", "least_change_taken_as_resolved": "26%"}, "refractive index": {"bar": "missed, with an error in a change of 4.1% among films, against a bar of 3.5% and 19% for predicting no change", "least_change_taken_as_resolved": "7%"}, "dielectric constant κ": {"bar": "missed, with an error in a change of 37% (45% among films), against a bar of 15% and 90% for predicting no change", "least_change_taken_as_resolved": "57%"}, "Tauc gap": {"bar": "missed, with an error in a change of 23%, against a bar of 9% and 39% for predicting no change", "least_change_taken_as_resolved": "26%"}, "mean bond length": {"bar": "missed, with an error in a change of 2.7% among films, against a bar of 2% and 22% for predicting no change", "least_change_taken_as_resolved": "4%"}, "mean coordination number": {"bar": "missed, with an error in a change of 13% (15% among films), against a bar of 10% and 69% for predicting no change", "least_change_taken_as_resolved": "17%"}}}, "known_limit": "In the comparison with measurements, five of nine films with much La or Zr had a calculated κ of 1.6 to 1.8 times the measured one, though two of LaLuO₃ had a third too little. So a rise in κ that comes from adding either may not be real.", "atoms_in_the_cell": {"La": 14, "N": 21, "O": 36, "Y": 31}, "density_g_per_cm3": 5.473, "youngs_modulus_gpa": 93.266, "mean_coordination": 5.533, "mean_bond_length_angstrom": 2.358, "formation_energy_ev_per_atom": -2.844, "static_dielectric_constant": 28.881, "refractive_index": 2.336, "tauc_gap_ev": 2.916, "bulk_modulus_gpa": 88.512, "shear_modulus_gpa": 35.211, "electronic_dielectric_constant": 5.086, "hse06_gap_between_levels_at_gamma_ev": 2.806, "failures": [], "structure_from_the_learned_potential": {"cubic_cell_side_angstrom": 11.927, "positions_angstrom": {"La": [[0.039, 2.202, 0.218], [10.67, 5.696, 11.753], [1.084, 7.863, 8.417], [0.221, 11.277, 3.267], [8.293, 2.988, 11.478], [0.663, 8.817, 0.619], [10.333, 9.618, 6.446], [6.608, 9.852, 0.938], [5.59, 0.674, 6.909], [8.062, 2.22, 5.483], [1.943, 11.661, 6.477], [3.821, 8.209, 11.361], [2.892, 11.735, 0.488], [11.218, 1.629, 5.898]], "N": [[7.544, 1.05, 0.963], [5.714, 9.1, 3.068], [5.979, 0.223, 4.518], [11.821, 11.13, 5.601], [3.905, 6.282, 3.977], [10.097, 3.723, 1.26], [0.827, 1.624, 4.135], [9.243, 2.2, 7.59], [2.673, 6.744, 9.965], [8.142, 7.774, 9.179], [0.745, 5.123, 4.271], [3.608, 0.936, 8.224], [10.968, 0.729, 1.683], [6.888, 2.075, 9.537], [4.734, 10.736, 11.453], [9.896, 3.295, 4.339], [9.345, 4.657, 9.809], [7.084, 4.808, 0.648], [11.176, 7.372, 6.878], [3.856, 0.658, 2.41], [8.104, 10.79, 10.62]], "O": [[6.007, 7.733, 0.213], [5.947, 7.677, 6.571], [9.191, 0.401, 4.439], [1.657, 10.239, 8.259], [9.211, 7.53, 0.377], [2.792, 6.847, 6.879], [6.134, 3.229, 6.701], [6.743, 5.888, 3.82], [3.703, 3.391, 10.877], [7.137, 3.104, 3.561], [9.462, 6.349, 3.772], [8.67, 5.447, 6.699], [3.193, 4.216, 8.152], [5.998, 5.153, 9.375], [0.89, 6.412, 0.767], [5.78, 11.125, 8.674], [3.406, 3.34, 5.189], [8.735, 8.81, 4.756], [4.682, 3.446, 2.623], [11.203, 7.394, 9.994], [0.533, 3.855, 10.396], [7.927, 10.851, 6.915], [8.582, 10.263, 2.14], [0.437, 1.259, 8.142], [2.036, 9.886, 10.87], [1.72, 3.664, 1.691], [4.697, 8.549, 9.139], [1.526, 0.946, 10.784], [11.418, 9.048, 2.542], [0.0, 4.031, 7.049], [10.415, 10.509, 8.701], [3.43, 10.093, 5.513], [2.181, 10.095, 2.035], [10.297, 1.299, 10.497], [3.796, 5.977, 0.879], [11.133, 10.272, 11.459]], "Y": [[6.702, 9.173, 8.198], [3.712, 10.677, 9.28], [2.777, 2.361, 3.322], [2.083, 2.319, 9.109], [10.895, 3.116, 8.87], [4.066, 7.932, 5.457], [7.744, 6.971, 5.389], [2.125, 5.769, 2.652], [2.157, 5.092, 11.265], [7.693, 10.711, 4.354], [4.955, 3.173, 9.043], [8.871, 0.224, 8.741], [4.963, 4.15, 0.635], [7.787, 3.922, 8.19], [9.581, 9.039, 10.352], [11.766, 3.483, 3.109], [10.78, 5.473, 5.457], [0.288, 11.322, 9.727], [4.211, 10.719, 3.583], [2.036, 4.725, 6.167], [4.231, 6.355, 8.48], [9.273, 1.67, 2.638], [5.237, 4.311, 4.578], [5.926, 1.483, 2.593], [7.278, 6.423, 10.906], [8.396, 4.722, 2.707], [9.498, 11.572, 0.337], [5.423, 6.948, 2.423], [9.503, 8.28, 2.619], [6.353, 0.222, 10.702], [9.778, 6.495, 8.415]]}}, "structure_relaxed_by_dft": {"cubic_cell_side_angstrom": 11.912, "positions_angstrom": {"La": [[0.024, 2.177, 0.223], [10.659, 5.7, 11.742], [1.118, 7.894, 8.469], [0.26, 11.278, 3.243], [8.288, 2.997, 11.486], [0.6, 8.778, 0.569], [10.376, 9.629, 6.417], [6.597, 9.819, 0.948], [5.646, 0.598, 6.889], [8.079, 2.277, 5.494], [2.021, 11.669, 6.463], [3.787, 8.187, 11.395], [2.828, 11.665, 0.5], [11.253, 1.633, 5.876]], "N": [[7.483, 1.047, 0.934], [5.703, 9.022, 3.091], [5.932, 0.195, 4.493], [11.878, 11.15, 5.565], [3.925, 6.243, 4.004], [10.079, 3.682, 1.236], [0.772, 1.68, 4.015], [9.246, 2.201, 7.58], [2.664, 6.716, 9.998], [8.144, 7.733, 9.139], [0.758, 5.155, 4.259], [3.637, 0.964, 8.225], [10.928, 0.699, 1.663], [6.915, 2.041, 9.507], [4.682, 10.739, 11.456], [9.878, 3.343, 4.328], [9.35, 4.66, 9.811], [7.078, 4.825, 0.666], [11.182, 7.411, 6.887], [3.781, 0.645, 2.402], [8.057, 10.754, 10.611]], "O": [[6.008, 7.718, 0.216], [5.943, 7.659, 6.572], [9.174, 0.406, 4.468], [1.646, 10.274, 8.209], [9.228, 7.568, 0.396], [2.803, 6.854, 6.908], [6.122, 3.263, 6.71], [6.756, 5.836, 3.847], [3.714, 3.355, 10.826], [7.153, 3.035, 3.518], [9.451, 6.361, 3.767], [8.686, 5.431, 6.695], [3.199, 4.217, 8.122], [6.001, 5.126, 9.395], [0.89, 6.405, 0.783], [5.744, 11.087, 8.689], [3.372, 3.348, 5.171], [8.747, 8.806, 4.787], [4.682, 3.45, 2.609], [11.198, 7.399, 10.015], [0.528, 3.833, 10.399], [7.789, 10.883, 6.858], [8.551, 10.272, 2.152], [0.441, 1.301, 8.131], [1.973, 9.812, 10.79], [1.715, 3.714, 1.665], [4.691, 8.52, 9.154], [1.516, 0.915, 10.756], [11.382, 9.094, 2.529], [11.91, 4.091, 7.048], [10.345, 10.501, 8.651], [3.469, 10.084, 5.496], [2.286, 9.9, 1.961], [10.287, 1.243, 10.454], [3.814, 5.937, 0.9], [11.091, 10.273, 11.401]], "Y": [[6.668, 9.15, 8.218], [3.698, 10.672, 9.294], [2.75, 2.405, 3.291], [2.111, 2.332, 9.129], [10.902, 3.121, 8.837], [4.07, 7.918, 5.464], [7.75, 6.96, 5.398], [2.135, 5.808, 2.666], [2.156, 5.049, 11.3], [7.675, 10.699, 4.429], [4.97, 3.121, 8.934], [8.829, 0.276, 8.75], [4.976, 4.109, 0.595], [7.788, 3.956, 8.202], [9.537, 9.04, 10.314], [11.728, 3.549, 3.076], [10.792, 5.511, 5.455], [0.239, 11.345, 9.678], [4.205, 10.646, 3.541], [2.044, 4.766, 6.17], [4.236, 6.34, 8.505], [9.247, 1.635, 2.655], [5.222, 4.291, 4.588], [5.879, 1.463, 2.599], [7.265, 6.409, 10.901], [8.4, 4.702, 2.73], [9.47, 11.533, 0.344], [5.448, 6.882, 2.426], [9.48, 8.298, 2.633], [6.324, 0.229, 10.721], [9.81, 6.492, 8.407]]}}, "run_times": ["melt and quench on the learned potential PET-MAD-S 1.6 (with VASP's single points, to correct its pressure), 6 runs (100 to 102 atoms): 3,888 to 6,386 s each on 4 vCPUs (AMD EPYC, Intel Xeon).", "r²SCAN+rVV10 relaxation in VASP, 6 runs (100 to 102 atoms): 418 to 2,338 s each on 16 vCPUs (AMD EPYC, Intel Xeon).", "r²SCAN response to a field in VASP, 4 runs (100 to 102 atoms): 3,455 to 3,855 s each on 16 vCPUs (AMD EPYC, Intel Xeon).", "r²SCAN+rVV10 force constants in VASP, 4 runs (100 to 102 atoms): 683 to 1,527 s each on 16 vCPUs (AMD EPYC, Intel Xeon).", "r²SCAN+rVV10 elastic constants in VASP, with no result: 1,825 s on 16 vCPUs (Intel Xeon).", "HSE06 levels in VASP, 4 runs (100 to 102 atoms): 303 to 659 s each on 16 vCPUs (AMD EPYC).", "r²SCAN optical spectrum in VASP, 4 runs (100 to 102 atoms): 1,145 to 2,679 s each on 16 vCPUs (AMD EPYC).", "r²SCAN+rVV10 elastic constants in VASP, 5 runs (100 to 102 atoms): 980 to 1,911 s each on 16 vCPUs (AMD EPYC, Intel Xeon)."]}